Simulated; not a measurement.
{"material": "amorphous SiO₂/largely crystalline HfO₂ with an oxide layer of 75% Al and 25% W", "family": "dipole layers between amorphous silica and largely crystalline hafnia", "design": {"dopant": "W", "codopant": "Al", "share": 75}, "added_cations_1e14_per_cm2": {"Al": 5.44, "W": 1.81}, "method": "Learned potentials made this structure. NEP89 quenched the two films, and PET-MAD relaxed them, and then, with every mass set to 25 u, melted the middle of the stack at 5000 K, held it at 3200 K for 4.5 ps, cooled it to 1400 K in 9 ps and then to 100 K, and relaxed it. r²SCAN at 500 eV (PAW, Γ point, dipole correction) then relaxed it for up to 12 steps, towards 0.12 eV/Å. Atoms tagged 0 stayed where the potentials put them, and those tagged 2 moved as one body. The undoped stacks' and crystalline oxides' values were calculated beforehand in the DFT code, with the same PAW files. A threshold shift is the vacuum step of a blank, which is the same stack with a layer of HfO₂, less this stack's.", "check_against_measurements": "This method missed its check: for six elements, differences between mean shifts were 0.32 V off, where 0.25 was allowed and predicting no change gives 0.44. That supports a large change's direction, and not its size. The other quantities are unchecked. Measured with Al alone, in other stacks: +40 mV for each 10¹⁴/cm² (Suarez-Segovia et al., IEEE Electron Device Letters), and +0.12 V for 0.56 nm of its oxide (Zheng et al., IEEE Transactions on Electron Devices, 2022). No measured shift was compared for W.", "limits": "There is no silicon channel, gate metal or fixed charge, and the layer was put at the interface by hand. The potentials have no explicit long-range electrostatics. PET-MAD's energies favour large dipoles more than r²SCAN's do, so it probably exaggerates differences between layers. The slab's free faces can set its gap. The melt's height is fixed by an assumed volume for each oxide, which the added thickness mostly repeats.", "note": "This is one small glass. Its step scatters from glass to glass by 0.6 to 1.2 V, depending on the layer, so only the mean of many is a prediction. A state's shares are as the DFT code divides it among the atoms, and another division would give other shares.", "zero_of_the_shifts": "The blank only adds HfO₂ to HfO₂, which should shift nothing, yet its vacuum step lies 0.26 ± 0.05 V from that of the stack with no layer, for an unknown cause. So the zero of these shifts is unsure by about that much, and those from the blank were mostly more negative than the measured ones.", "threshold_shift_of_all_cells_V": {"mean": 0.065, "standard_error": 0.077, "cells": 125, "mean_from_the_stack_with_no_layer": 0.329}, "r2SCAN": {"vacuum_step_hafnia_less_silica_eV": 0.008, "slab_gap_eV": 2.654, "highest_filled_state_shares": {"O": 0.95, "Si": 0.0, "Hf": 0.05, "Al": 0.0, "W": 0.0}, "lowest_empty_state_shares": {"O": 0.38, "Si": 0.0, "Hf": 0.07, "Al": 0.0, "W": 0.54}, "threshold_shift_V": -0.782, "largest_force_left_eV_per_angstrom": 0.102, "dopants": {"Al": {"effective_coordination_number": 4.21, "oxygen_bond_angstrom": 1.789, "share_of_its_oxygens_on_Si": 0.24, "share_of_its_oxygens_on_Hf": 0.67}, "W": {"effective_coordination_number": 4.66, "oxygen_bond_angstrom": 1.841, "share_of_its_oxygens_on_Si": 0.0, "share_of_its_oxygens_on_Hf": 0.8}}, "Si_O_Si_bridges": 44, "oxygens_on_one_Si": 8, "O_O_bonds": 0}, "structure_from_the_learned_potentials": {"cell_angstrom": [10.5, 10.5, 29.0], "elements": "O O O O O O Si O O O O Si O Si O O O O O O Si Si O O O Si O O Si Si O O Si O O O Si Si O O O Si O Si O Si O O O O O Si Si Si O O Si Si O Si O Si O Si O O O Si O O O Si O O O Hf O O O Hf Hf Hf O O O Hf Hf O O O O O O O O O O O Hf O O Hf O Hf O Hf O O Hf Hf O O Hf O O Hf Hf Hf O O O O O Hf Hf Hf O O O O O O Hf O O O Hf Hf O O Hf Hf O O Al O O O W Al O O W Al Al Al O O O O O Al O O O O O", "tags": "10001101011011010100010001101011110100110100101110011000110110110010001012112222121121221212222111111221211221212112211222212111121221121112221211111111111111111111111", "positions_angstrom": [[10.419, 5.444, 12.472], [0.661, 9.747, 8.184], [6.392, 0.08, 5.919], [7.056, 6.276, 7.809], [9.152, 1.31, 11.928], [6.556, 4.385, 9.603], [3.548, 4.322, 8.431], [0.693, 0.184, 12.682], [1.014, 5.761, 5.561], [1.794, 9.25, 10.739], [5.989, 7.805, 13.083], [2.032, 4.522, 5.86], [3.924, 6.719, 11.951], [6.561, 9.429, 10.007], [0.21, 8.219, 6.066], [8.719, 2.284, 9.524], [8.786, 9.761, 6.908], [3.582, 5.417, 9.617], [6.623, 9.384, 8.333], [3.448, 2.837, 9.078], [7.683, 5.137, 8.74], [3.135, 7.492, 16.685], [4.848, 4.446, 7.461], [6.923, 8.059, 5.983], [3.56, 4.6, 5.208], [10.28, 6.032, 9.494], [4.801, 4.148, 11.553], [0.083, 6.417, 7.972], [1.563, 10.237, 9.468], [8.781, 2.547, 7.933], [7.044, 7.949, 10.582], [2.354, 4.725, 11.886], [1.585, 9.284, 12.358], [7.496, 10.115, 13.161], [0.452, 0.403, 5.805], [0.65, 2.874, 11.979], [10.4, 6.648, 6.362], [6.131, 1.59, 6.486], [0.542, 4.687, 10.005], [8.631, 7.377, 12.564], [1.228, 3.154, 5.411], [0.837, 4.417, 11.591], [7.602, 1.926, 7.045], [0.953, 1.858, 6.372], [0.055, 7.219, 10.56], [5.069, 4.354, 5.854], [8.709, 5.788, 9.775], [5.389, 9.789, 11.083], [7.014, 2.715, 11.511], [2.431, 1.623, 6.981], [10.278, 2.245, 7.426], [0.262, 1.376, 11.631], [7.995, 1.62, 10.801], [3.51, 1.493, 8.174], [5.62, 2.829, 5.534], [5.017, 1.381, 7.64], [7.122, 7.143, 12.004], [6.358, 4.185, 11.197], [8.871, 6.285, 5.876], [3.687, 5.309, 11.244], [0.752, 0.998, 10.144], [7.275, 6.494, 6.217], [6.916, 5.529, 11.946], [10.15, 7.02, 12.133], [2.263, 4.556, 7.472], [8.531, 4.134, 7.801], [7.567, 0.184, 10.27], [10.399, 9.663, 6.738], [6.222, 5.468, 5.462], [3.064, 0.186, 8.983], [0.6, 8.09, 12.885], [7.186, 9.444, 6.798], [1.901, 4.312, 18.926], [4.076, 10.167, 23.78], [6.505, 5.782, 18.257], [9.098, 2.467, 19.631], [9.313, 2.521, 21.778], [7.573, 7.727, 23.734], [7.578, 10.17, 23.782], [5.824, 3.768, 23.362], [3.752, 5.22, 18.402], [7.575, 1.11, 22.257], [7.288, 6.921, 15.884], [3.665, 7.797, 15.123], [4.074, 2.474, 23.729], [1.302, 2.318, 15.542], [4.079, 6.355, 22.256], [9.326, 10.491, 21.968], [2.5, 0.741, 18.406], [4.073, 4.918, 23.788], [10.042, 2.044, 14.54], [2.319, 2.514, 21.777], [0.579, 4.914, 23.792], [9.321, 7.768, 21.777], [5.828, 10.492, 21.965], [6.87, 9.471, 16.237], [0.368, 6.549, 19.827], [4.92, 9.304, 19.257], [1.02, 10.278, 17.478], [0.14, 4.048, 16.429], [7.594, 4.231, 15.968], [5.828, 9.02, 23.354], [5.821, 2.518, 21.774], [8.896, 2.838, 16.236], [7.574, 4.919, 23.792], [9.498, 7.923, 19.612], [4.25, 6.322, 20.046], [0.569, 2.472, 23.733], [9.323, 3.769, 23.367], [5.934, 2.272, 19.637], [5.827, 5.239, 21.972], [4.141, 1.241, 20.15], [7.576, 6.358, 22.262], [4.411, 7.225, 17.657], [7.31, 3.708, 20.014], [2.329, 9.016, 23.355], [0.579, 6.352, 22.26], [9.002, 0.271, 14.149], [7.604, 1.165, 20.193], [2.335, 7.764, 21.77], [7.568, 2.476, 23.735], [4.083, 7.725, 23.728], [9.327, 5.242, 21.98], [0.432, 5.424, 17.939], [4.075, 1.106, 22.255], [2.444, 2.434, 19.659], [4.334, 3.555, 19.292], [4.204, 10.145, 16.561], [0.526, 1.82, 20.025], [0.584, 7.723, 23.727], [5.508, 1.305, 17.866], [2.327, 5.236, 21.97], [9.326, 9.021, 23.36], [2.288, 6.096, 17.02], [10.374, 9.524, 18.901], [0.577, 10.163, 23.785], [5.703, 7.596, 19.445], [5.843, 0.71, 15.913], [1.949, 0.4, 15.433], [2.324, 10.488, 21.966], [0.574, 1.104, 22.259], [2.325, 3.768, 23.362], [8.177, 2.163, 17.915], [5.828, 7.767, 21.77], [4.209, 0.106, 18.352], [7.673, 8.492, 18.446], [5.215, 2.515, 14.987], [4.97, 10.355, 14.199], [8.144, 8.29, 16.67], [7.792, 5.165, 19.263], [9.375, 4.452, 18.846], [2.937, 3.21, 16.595], [3.989, 3.774, 15.153], [3.363, 9.794, 14.935], [4.375, 6.993, 13.612], [6.515, 5.415, 16.548], [2.059, 8.636, 16.984], [2.584, 3.222, 14.143], [4.44, 5.313, 14.224], [0.14, 1.508, 17.049], [9.565, 7.073, 17.563], [5.829, 9.677, 12.807], [2.893, 9.301, 13.241], [7.732, 6.667, 20.183], [4.847, 4.792, 16.634], [9.393, 9.315, 15.687], [7.77, 1.272, 15.324]]}, "structure_after_r2SCAN": {"cell_angstrom": [10.5, 10.5, 29.0], "elements": "O O O O O O Si O O O O Si O Si O O O O O O Si Si O O O Si O O Si Si O O Si O O O Si Si O O O Si O Si O Si O O O O O Si Si Si O O Si Si O Si O Si O Si O O O Si O O O Si O O O Hf O O O Hf Hf Hf O O O Hf Hf O O O O O O O O O O O Hf O O Hf O Hf O Hf O O Hf Hf O O Hf O O Hf Hf Hf O O O O O Hf Hf Hf O O O O O O Hf O O O Hf Hf O O Hf Hf O O Al O O O W Al O O W Al Al Al O O O O O Al O O O O O", "tags": "10001101011011010100010001101011110100110100101110011000110110110010001012112222121121221212222111111221211221212112211222212111121221121112221211111111111111111111111", "positions_angstrom": [[10.492, 5.353, 12.448], [0.661, 9.747, 8.184], [6.392, 0.08, 5.919], [7.056, 6.276, 7.809], [9.282, 1.452, 11.912], [6.564, 4.357, 9.576], [3.548, 4.322, 8.431], [0.719, 0.105, 12.588], [1.014, 5.761, 5.561], [1.826, 9.195, 10.684], [6.223, 7.804, 12.976], [2.032, 4.522, 5.86], [4.139, 6.776, 11.824], [6.72, 9.4, 9.975], [0.21, 8.219, 6.066], [8.738, 2.294, 9.513], [8.786, 9.761, 6.908], [3.61, 5.439, 9.581], [6.623, 9.384, 8.333], [3.448, 2.837, 9.078], [7.683, 5.137, 8.74], [3.673, 7.522, 16.507], [4.848, 4.446, 7.461], [6.923, 8.059, 5.983], [3.56, 4.6, 5.208], [10.321, 5.968, 9.483], [4.844, 4.136, 11.494], [0.083, 6.417, 7.972], [1.58, 10.211, 9.449], [8.781, 2.547, 7.933], [7.23, 7.917, 10.507], [2.427, 4.894, 11.882], [1.689, 9.235, 12.31], [7.734, 10.15, 13.121], [0.452, 0.403, 5.805], [0.937, 2.836, 11.922], [10.4, 6.648, 6.362], [6.131, 1.59, 6.486], [0.604, 4.624, 9.972], [8.786, 7.326, 12.516], [1.228, 3.154, 5.411], [0.967, 4.395, 11.555], [7.602, 1.926, 7.045], [0.953, 1.858, 6.372], [0.152, 7.142, 10.539], [5.069, 4.354, 5.854], [8.748, 5.74, 9.77], [5.555, 9.776, 11.018], [7.034, 2.652, 11.476], [2.431, 1.623, 6.981], [10.278, 2.245, 7.426], [0.381, 1.388, 11.594], [8.084, 1.597, 10.802], [3.51, 1.493, 8.174], [5.62, 2.829, 5.534], [5.017, 1.381, 7.64], [7.304, 7.086, 11.917], [6.408, 4.138, 11.17], [8.871, 6.285, 5.876], [3.788, 5.356, 11.199], [0.782, 0.98, 10.1], [7.275, 6.494, 6.217], [7.022, 5.48, 11.888], [10.296, 6.941, 12.12], [2.263, 4.556, 7.472], [8.531, 4.134, 7.801], [7.78, 0.117, 10.269], [10.399, 9.663, 6.738], [6.222, 5.468, 5.462], [3.064, 0.186, 8.983], [0.782, 7.99, 12.851], [7.186, 9.444, 6.798], [2.57, 4.261, 18.602], [4.844, 10.047, 23.381], [7.177, 5.633, 17.911], [9.864, 2.346, 19.24], [10.08, 2.4, 21.379], [8.34, 7.606, 23.335], [8.346, 10.049, 23.383], [6.592, 3.648, 22.963], [4.411, 5.147, 18.075], [8.343, 0.989, 21.858], [7.839, 6.897, 15.558], [4.019, 7.853, 14.908], [4.842, 2.354, 23.33], [1.738, 2.378, 15.373], [4.846, 6.234, 21.857], [10.093, 10.37, 21.569], [3.148, 0.72, 18.129], [4.841, 4.797, 23.389], [10.491, 1.968, 14.42], [3.086, 2.394, 21.378], [1.347, 4.794, 23.393], [10.088, 7.648, 21.378], [6.595, 10.371, 21.566], [7.392, 9.417, 15.929], [1.079, 6.5, 19.411], [5.563, 9.203, 18.948], [1.566, 10.346, 17.341], [0.713, 4.059, 16.041], [8.159, 4.282, 15.418], [6.596, 8.899, 22.955], [6.589, 2.397, 21.375], [9.337, 2.91, 16.017], [8.342, 4.798, 23.393], [10.135, 7.823, 19.266], [4.96, 6.221, 19.69], [1.337, 2.352, 23.334], [10.09, 3.648, 22.968], [6.763, 2.262, 19.191], [6.595, 5.118, 21.573], [4.915, 1.165, 19.743], [8.343, 6.237, 21.863], [5.039, 7.162, 17.32], [8.146, 3.647, 19.873], [3.097, 8.896, 22.956], [1.347, 6.231, 21.86], [9.347, 0.255, 14.034], [8.391, 1.049, 19.764], [3.102, 7.643, 21.371], [8.336, 2.355, 23.336], [4.85, 7.604, 23.329], [10.095, 5.121, 21.581], [1.096, 5.421, 17.617], [4.843, 0.985, 21.856], [3.197, 2.398, 19.321], [5.071, 3.498, 18.923], [4.686, 10.07, 16.33], [1.287, 1.692, 19.7], [1.352, 7.602, 23.327], [6.109, 1.221, 17.483], [3.095, 5.116, 21.57], [10.094, 8.9, 22.961], [2.899, 6.069, 16.715], [10.856, 9.519, 18.645], [1.345, 10.043, 23.386], [6.385, 7.527, 19.119], [6.284, 0.625, 15.577], [2.299, 0.397, 15.372], [3.091, 10.368, 21.567], [1.342, 0.984, 21.86], [3.093, 3.647, 22.963], [8.399, 2.497, 17.694], [6.596, 7.646, 21.371], [4.854, 0.063, 18.124], [8.252, 8.445, 18.142], [5.71, 2.484, 14.614], [5.182, 10.385, 13.958], [8.683, 8.246, 16.377], [8.483, 5.013, 18.908], [10.077, 4.343, 18.427], [3.496, 3.158, 16.37], [4.469, 3.708, 14.89], [3.673, 9.802, 14.791], [4.653, 6.983, 13.472], [7.103, 5.37, 16.19], [2.583, 8.622, 16.932], [3.021, 3.104, 13.939], [4.734, 5.301, 13.994], [0.519, 1.627, 17.078], [10.15, 7.026, 17.202], [6.105, 9.662, 12.689], [2.994, 9.369, 13.157], [8.469, 6.552, 19.778], [5.464, 4.694, 16.296], [9.926, 9.297, 15.423], [8.23, 1.316, 15.244]]}, "run_times": ["melt and quench of 2 cells with the learned potential PET-MAD, 64 runs (167 atoms): 2,477 to 5,431 s each on 4 vCPUs (AMD EPYC, Intel Xeon).", "r²SCAN relaxation, 128 runs (167 atoms): 90 to 1,024 s each on 16 vCPUs (AMD EPYC, Intel Xeon).", "HSE06 single point, 4 runs (167 atoms): 403 to 511 s each on 16 vCPUs (AMD EPYC)."]}